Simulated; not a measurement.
{"formula": "Ta3Mo4Cr", "space_group": "P4/mmm", "property": "optical response and colour of a metal", "method": {"name": "r²SCAN", "program": "dft", "known_error": "In our tests on 21 metals, its reflectance near 633 nm missed the measured one by 4 percentage points in the median, but by 19 to 28 in copper, TiN and AuAl₂, and in an earlier test by 38 in VN."}, "notes": ["The spectrum is that of independent particles, without local fields or spin–orbit coupling. The free electrons' damping isn't calculated, but taken as 0.1 eV. The transitions between bands are smeared by 0.1 eV, and their lifetimes, which would smooth peaks and dips, are left out.", "A reflectance is a flat surface's at normal incidence, and the colour is that of its mirror reflection in daylight. They and ε are means over polarisations. The film is free-standing and has that mean ε, and the sunlight is AM1.5G. The sphere is far smaller than the wavelength, and a value for a range is a mean over photon energy.", "The lowest plasmon is taken as the first energy at which ε₁ rises through zero with an ε₂ under 2, or under 5 if that zero is sharp. The strongest peak of energy loss can lie far higher. Over 8 eV ε₁ often grazes zero, so the plasmon can be many eV wide, and another zero could have counted. Its energy hasn't been tested against measurement.", "The remaining notes are on the crystal's structure and ground state.", "r²SCAN puts the magnetic metals Cr, Fe and Co too low in energy beside many of their compounds, so one that has been made can seem unstable, most of all where that element is among its competing phases."], "values": {"unscreened_plasma_energy_of_free_electrons_eV": 6.91, "least_unscreened_plasma_energy_over_polarisations_eV": 6.15, "polarisation_of_plasmon_and_onset": "across c", "lowest_plasmon_eV": 11.79, "interband_onset_eV": null, "reflectance_percent": {"450 nm": 55, "550 nm": 60, "633 nm": 61, "650 nm": 61}, "permittivity_at_633_nm": {"ε1": -3.7, "ε2": 27}, "interband_ε2": {"0.5 eV": 60, "0.75 eV": 34, "1 eV": 33, "1.25 eV": 34, "1.5 eV": 34, "2 eV": 26, "3 eV": 19, "5 eV": 16}, "plasmonic_quality_−ε1/ε2_at_633_nm": 0.14, "colour_CIELAB": {"L*": 82, "a*": 0, "b*": 4, "C*": 4}, "sunlight_absorbed_by_an_opaque_piece_percent": 34, "daylight_through_a_10_nm_film_percent": 17, "width_of_hyperbolic_range_eV": 0.0, "absorption_of_a_small_sphere_in_water_um2_per_um3": {"400 to 700 nm": 12, "700 to 1350 nm": 3.9}, "mean_interband_ε2_from_800_to_2500_nm": 36}, "structure": {"cell": {"a": 3.167, "c": 12.69}, "sites": [["Ta", "1a", 0, 0, 0], ["Ta", "2g", 0, 0, 0.2553], ["Mo", "2h", 0.5, 0.5, 0.129], ["Mo", "2h", 0.5, 0.5, 0.3857], ["Cr", "1b", 0, 0, 0.5]], "relaxed_in": "r²SCAN", "starting_structure": "a calculated one from the Alexandria database"}, "ground_state": {"method": "r²SCAN", "program": "dft", "energy_above_hull_meV_per_atom": 100, "magnetic_order": "none"}, "notes_on_the_results": {"notes": ["The free electrons' plasma energy is 6.91 eV (7.3 across c and 6.2 along c). The plasmon is given for light polarised across c, where the crystal conducts best. That polarisation's ε₁ first rises through zero at 3.51 eV, but with an ε₂ of 16 that is too damped to count as a plasmon. The lowest zero that is sharp, or has little loss, is the plasmon at 11.79 eV.", "Up to 8 eV, the mean ε₂ of the transitions between bands has a local peak of 22 at 4.4 eV. For light polarised across c, the ε₂ of the transitions between bands is already over 1 at 0.3 eV, the lowest energy that is looked at, so no onset is given. A clear window, in which it stays under 1 just above the plasmon, is looked for only where the plasmon lies under 5 eV.", "The absorption of a small sphere of it in water has no strong, clear peak between 0.5 and 5 eV, but rises to 32 μm² per μm³ by 5 eV. The sphere's plasmon needs ε₁ near −3.5 and a small ε₂.", "From 2.64 eV to 3.50 eV, ε₁ is negative for one polarisation and positive for another, and that is the widest of several such stretches. But to count as hyperbolic it has to be larger in size than ε₂ in both, and no such range is 0.05 eV wide. Within that stretch it comes nearest at 3.03 eV, where ε is −2.1 + 19i across c and 2.1 + 19i along c."]}, "run_times": {"this_property": ["r²SCAN single point with independent-particle optics (8 atoms, 484 k-points, 242-point k-mesh for the optics, 135 bands, k·p interpolation between the k-points): 2.6 min on 4 vCPUs (Intel Xeon)."]}}